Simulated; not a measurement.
{"formula": "Ca2TaWN5", "space_group": "Cmc2_1", "property": "dielectric response", "method": {"name": "r²SCAN perturbation theory, at 0 K", "program": "dft"}, "notes": ["The indices and the reflectance, at normal incidence, hold well below the gap and above the vibrations, and the polarisability is by Clausius and Mossotti's relation. A single permittivity is a mean over directions, and the single index and the reflectance follow from the mean electronic permittivity. The principal indices are listed lowest first, and the birefringence is their spread.", "Tensors have x along a and y in the plane of a and b, and a Born tensor is that of the atom at its site's listed position, with a row for each direction of the field. An element's sites are numbered in the structure's order.", "The listed frequencies are harmonic, at Γ and transverse, with each degenerate set given once. Stability away from Γ wasn't calculated.", "The static permittivity is for a cell that keeps its shape, so it leaves out any part from a piezoelectric strain.", "The values leave out spin–orbit coupling.", "The remaining notes are on the crystal's structure and ground state.", "The gap in r²SCAN is typically 20 to 30% too narrow, by our tests."], "caution": "Some of these results are doubtful; see the notes after them.", "values": {"static_permittivity": 31.7, "electronic_permittivity": 6.96, "ionic_permittivity": 24.7, "refractive_index": 2.64, "principal_refractive_indices": [2.317, 2.7, 2.864], "birefringence": 0.547, "reflectance_below_the_gap": 0.203, "electronic_polarisability_Å3_per_formula_unit": 19.1, "static_permittivity_tensor": [[60.0, 0, 0], [0, 20.8, 0], [0, 0, 14.4]], "electronic_permittivity_tensor": [[8.21, 0, 0], [0, 7.29, 0], [0, 0, 5.37]], "born_charges_e": [{"site": "Ca1", "mean": 2.41, "tensor": [[2.17, 0, 0], [0, 2.13, 0.35], [0, 0.59, 2.95]]}, {"site": "Ca2", "mean": 2.66, "tensor": [[2.27, 0, 0], [0, 2.94, -0.44], [0, 0.53, 2.76]]}, {"site": "Ta", "mean": 5.05, "tensor": [[7.7, 0, 0], [0, 4.58, -0.79], [0, -0.16, 2.85]]}, {"site": "W", "mean": 5.11, "tensor": [[6.12, 0, 0], [0, 6.62, 0.25], [0, 0.64, 2.59]]}, {"site": "N1", "mean": -3.27, "tensor": [[-5.51, 0, 0], [0, -2.82, -0.17], [0, -0.26, -1.49]]}, {"site": "N2", "mean": -3.4, "tensor": [[-5.73, 0, 0], [0, -1.5, -0.03], [0, 0.1, -2.96]]}, {"site": "N3", "mean": -3.13, "tensor": [[-3.33, 0, 0], [0, -4.35, -0.45], [0, -0.43, -1.7]]}, {"site": "N4", "mean": -3.02, "tensor": [[-2.15, 0, 0], [0, -5.04, -0.71], [0, -0.39, -1.87]]}, {"site": "N5", "mean": -2.4, "tensor": [[-1.53, 0, 0], [0, -2.55, 0.66], [0, 0.59, -3.12]]}], "infrared_active_frequencies_cm-1": [66, 79, 80, 104, 121, 142, 146, 152, 170, 183, 205, 226, 226, 235, 238, 243, 270, 306, 308, 328, 329, 350, 362, 380, 389, 396, 419, 444, 459, 486, 510, 593, 604, 629, 655, 739, 744, 749, 820, 822, 910, 937], "permittivity_that_each_adds": [0.0, 0.3, 8.57, 0.01, 0.76, 0.0, 1.05, 0.2, 0.75, 0.01, 0.9, 0.65, 4.11, 0.0, 0.47, 0.02, 0.06, 0.13, 0.12, 1.61, 0.33, 0.22, 1.18, 0.11, 0.15, 0.7, 0.29, 0.5, 0.01, 0.08, 0.04, 0.14, 0.06, 0.05, 0.07, 0.0, 0.52, 0.48, 0.0, 0.03, 0.07, 0.0], "other_optical_frequencies_cm-1": [51, 86, 131, 157, 251, 324, 389, 440, 744], "highest_polar_longitudinal_frequency_cm-1": 939}, "structure": {"cell": {"a": 3.286, "b": 13.36, "c": 10.987}, "sites": [["Ca", "4a", 0, 0.0917, 0], ["Ca", "4a", 0, 0.1481, 0.3468], ["Ta", "4a", 0, 0.2284, 0.6222], ["W", "4a", 0, 0.4517, 0.2266], ["N", "4a", 0, 0.0478, 0.6367], ["N", "4a", 0, 0.2754, 0.0108], ["N", "4a", 0, 0.3138, 0.2584], ["N", "4a", 0, 0.3655, 0.6622], ["N", "4a", 0, 0.4941, 0.8765]], "relaxed_in": "r²SCAN", "starting_structure": "a calculated one from the Alexandria database"}, "ground_state": {"method": "r²SCAN", "program": "dft", "energy_above_hull_meV_per_atom": 62, "magnetic_order": "none"}, "notes_on_the_results": {"notes": ["The k-mesh may be coarse for the vibrations. It wasn't refined further, since a small error in their forces would change the static permittivity by under 4%.", "Of the 24.7 that the ions add to the mean permittivity, 8.57 comes from the vibration at 80 cm⁻¹ (kinetic energy 58% Ta and 27% W) and 4.11 from that at 226 cm⁻¹ (85% N and 10% W). The lowest vibration that adds 0.1 or more is at 79 cm⁻¹ (51% Ta, 25% W and 16% Ca), and adds 0.30. The polar vibrations' mean frequency, weighted by what each adds and taken over inverse squares, is 121 cm⁻¹.", "The lowest optical vibration's kinetic energy is 69% Ta and 16% W, and the highest one's 95% N."], "on_the_method": {"known_error": "In our tests against measurements, in r²SCAN, electronic permittivities over 5, in transition metals' compounds, were typically 16% too high (12 crystals), and static ones from 20 to 40 were 16% off (20, mostly measured at room temperature)."}}, "run_times": {"this_property": ["r²SCAN DFPT Γ-point phonons, permittivity and Born charges with their ground state (18 atoms, 80 k-points, further k-points of its own for the field's response): 88 s on 16 vCPUs (Intel Xeon)."]}}